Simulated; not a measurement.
{"formula": "PuCI", "space_group": "C2/m", "property": "magnetic ground state among collinear orders", "method": {"name": "r²SCAN+rVV10", "program": "dft", "known_error": "On compounds of Ce, Yb and the actinides in our tests, it told rightly whether a magnet has a net moment or is an antiferromagnet in 29 of 41, and gave moments to 30 of 43 that have no magnetic order."}, "notes": ["The moments are spins alone, and a site's is that within a sphere whose radius is about 0.4 of its atom's shortest bond.", "The values with spin–orbit coupling rest on a further run, with no atom moved and the spins started along c. All the others leave it out. A small change in an actinide's spin doesn't show that the coupling matters little.", "A partly filled 5f shell has several states in r²SCAN, and a calculation can end in one that is up to 0.1 eV per atom above the lowest, with another gap and another ranking of the magnetic orders. In our tests, r²SCAN's volumes for metals with moments on plutonium ran from 6% too small to 10% too large.", "The moments on plutonium are the spins alone, without the orbital moment, which opposes the spin and is usually as large or larger. The real moments on plutonium, and their order, may be quite different, and in many such metals they vanish. With five 5f electrons plutonium's real moment is about 1 μB at most, and with six it is zero, so a larger spin here doesn't mean a larger real moment.", "The fillings of the 5f orbitals in these states weren't compared, so some of the difference between them may not be a coupling of the spins.", "DFT can miss strong correlation in the 5f bands of plutonium, so the real states at the Fermi level may be quite different.", "The ground state's two gaps alone don't show whether spin–orbit coupling has inverted the bands.", "Without a U, r²SCAN+rVV10 can turn an insulating oxide or halide with moments into a metal.", "r²SCAN+rVV10 can give a metal moments that are too large, or that the real one lacks, and can choose the wrong order."], "caution": "Some of these results are doubtful; see the notes after them.", "structure": {"cell": {"a": 7.121, "b": 3.84, "c": 10.757, "beta": 93.42}, "sites": [["Pu", "4i", 0.1424, 0, 0.1361], ["C", "4i", 0.4257, 0, 0.0355], ["I", "4i", 0.1735, 0, 0.6625]], "relaxed_in": "r²SCAN+rVV10", "starting_structure": "a calculated one from the Open Quantum Materials Database"}, "values": {"magnetic_order": "antiferromagnetic", "kind_of_order_is_decided_in_this_method": true, "net_moment_μB_per_formula_unit": 0.0, "site_moments_μB": {"Pu": [4.26, -4.26], "C": [0.04, -0.04], "I": [0.06, -0.06]}, "with_spin_orbit": {"sizes_of_spin_moments_μB": {"Pu": 4.03}}, "without_it_on_the_same_k_points": {"sizes_of_spin_moments_μB": {"Pu": 4.26}}, "list_of_orders": [{"order": "the ground state's order (spins opposed in all of the Pu–Pu pairs at 3.41 Å, all at 3.89 Å, none at 3.91 Å and none at 8.10 Å)", "energy_meV_per_magnetic_atom": -147}, {"order": "spins opposed in all of the Pu–Pu pairs at 3.41 Å, all at 3.89 Å, none at 3.91 Å and all at 8.10 Å", "energy_meV_per_magnetic_atom": -146}, {"order": "spins opposed in none of the Pu–Pu pairs at 3.41 Å, half at 3.89 Å, all at 3.91 Å and half at 8.10 Å", "energy_meV_per_magnetic_atom": -99}, {"order": "spins opposed in half of the Pu–Pu pairs at 3.41 Å, all at 3.89 Å, none at 3.91 Å and none at 8.10 Å", "energy_meV_per_magnetic_atom": -87}, {"order": "parallel spins", "energy_meV_per_magnetic_atom": 0}]}, "ground_state": {"method": "r²SCAN+rVV10", "program": "dft", "energy_above_hull_meV_per_atom": 0}, "notes_on_the_results": {"notes": ["By their coarse meshes of k-points, the list's energies can be several meV off.", "One compound that might be among its lowest competing phases, Pu₇C₃I₁₀ (structure by analogy, space group P-1, with 40 atoms in its primitive cell), went uncalculated, so the energy above the hull may be too low.", "Spins are opposed in all of the Pu–Pu pairs at 3.46 Å and in none at 3.84 Å. The spins form (001) layers 2.9 to 7.8 Å apart, two up and two down.", "This is the lowest state found from 11 collinear starts. The list's distances and energies, per Pu, are from rougher runs with fewer k-points, on the structure relaxed from parallel spins. With the two compared states relaxed and with the full k-points, this state lies 89 meV per Pu below parallel spins. The list leaves out further states, from −77 up."]}}